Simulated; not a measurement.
{"fragment": "SiH3Cl", "formula": "SiH3Cl", "face": "C54-TiSi₂(131)", "about": "Part of a network of reactions for the thermal atomic layer deposition of TiSi2 on itself. The slab was cut from the crystal at rev-vdW-DF2's lattice (a = 4.805, b = 8.267, c = 8.541 Å), and is 7.5 Å thick, with its lowest 50% of atoms held and Si and Ti outermost. In rev-vdW-DF2 its surface energy is 10% above that of the lowest face that was tried, (111), at chemical potentials midway between those of the film's equilibria with its two neighbouring solids. In rev-vdW-DF2's tests of this slab with Cl, CO and an adatom, a finer k-mesh than the energies' moved an energy of adsorption by up to 0.01 eV (0.8%), a wider cell (where the site was the same) by 0.008 eV (0.5%), and more held layers by 0.01 eV (0.7%), where the percentages are of those energies' mean size. By rev-vdW-DF2's static energies this ending would take up more Si even at the film's Si-poor limit, so a lone fragment here binds to a face that would probably be partly covered. The film is taken to be this form of the crystal, though it may grow in another, or be amorphous.", "method": "Plane-wave PAW DFT. rev-vdW-DF2 made the structures and vibrations, from starts that learned potentials proposed, and r²SCAN+rVV10, optB88-vdW and RPBE are single points on those structures. optB88-vdW is close kin to rev-vdW-DF2, so their agreement shows little, and RPBE has no dispersion, so it binds large fragments too weakly. A star marks what is adsorbed. Each fragment is alone in its cell on a clean face, where a film that grows is crowded and rough. Energies are electronic, with no zero-point energy unless they say so. The slab is Ti24Si48, with its lowest 36 atoms held, in a cell of 1.11 nm² by 25 Å, with a dipole correction. Its k-mesh is 2×2 shifted for structures and 3×3 shifted for energies, which are extrapolated from a Gaussian smearing of 0.2 eV. Each energy had a search for lower electronic states. rev-vdW-DF2's also tested for a magnet, and the other methods have spin only where it found one. Free molecules and solids were relaxed in rev-vdW-DF2 too, in cells and meshes of their own, and each method has one cutoff for them and the slab. Atoms count as bonded within 1.22 times the sum of their covalent radii plus 0.1 Å, and hollows of different stacking aren't told apart. Wavenumbers are with the slab held still, so by the reduced mass the stretch of a bond to one of its atoms is too low, by up to about half where that atom is much the lighter.", "search": "The learned potential PET-MAD relaxed 40 starts, which were made by bringing the free molecule down onto the face, and as that could put its centre on the slab, 24 more that were docked. It then tried 16 changes to the lowest. Another learned potential relaxed 96 more starts. DFT relaxed 5 of the proposed structures.", "known_errors": ["Against 9 binding energies of H, O and small molecules on Ru, Rh and Ir, derived from measurements, the mean absolute error was 0.33 eV (29% of the mean size) in rev-vdW-DF2, 0.49 (43%) in r²SCAN+rVV10, 0.33 (29%) in optB88-vdW and 0.29 (25%) in RPBE. In rev-vdW-DF2, all of them were too strong. RPBE's error is mostly that of NH₃ and two alkanes, which it binds too weakly or not at all. In rev-vdW-DF2, 7 differences between them of over 0.2 eV (0.61 on average) were 25% off, and 100% had the right sign. So rev-vdW-DF2 missed our pass mark (0.2 eV and 25%, with differences under 50% off and 85% right in sign). Trends between faces are barely tested. No measured case had a halogen, a precursor or a large ligand, or was on Mo or a compound.", "A random 75 early fragments were searched again, about three times as hard and from another seed. In rev-vdW-DF2 that found a state over 0.1 eV lower (3% of a mean formation energy) in 6 of them, by at most 0.8 eV. The larger ones among them had had about 50 to 65 starts on PET-MAD, where later ones have 112."], "first_starts_that_became_something_else_on_PET-MAD": {"SiH2Cl* + H*": 6, "SiH2* + Cl* + H*": 1}, "adsorption_energy_eV": {"reaction": "SiH3Cl(g) → SiH3Cl*", "rev-vdW-DF2": -1.58, "r²SCAN+rVV10": -1.61, "optB88-vdW": -1.51, "RPBE": -0.7, "range": "0.91 eV, 67% of their mean size (0.10 eV without RPBE)", "signs": "agree"}, "formation_energy_eV": {"reaction": "SiH4(g) + HCl(g) → SiH3Cl* + H2(g)", "rev-vdW-DF2": -2.34, "r²SCAN+rVV10": -2.4, "optB88-vdW": -2.3, "RPBE": -1.39, "range": "1.01 eV, 48% of their mean size (0.10 eV without RPBE)", "signs": "agree"}, "desorption": {"about": "Whole, by detailed balance with an ideal gas, assuming that every collision sticks with no barrier, on 15 sites a nm². It may react sooner. The adsorbate's atoms vibrate harmonically on a rigid slab, with imaginary modes and those under 50 cm⁻¹ raised to that, which understates the entropy of what is loosely bound.", "°C": [200, 300, 400], "rev-vdW-DF2_zero_point_change_on_adsorbing_eV": -0.01, "free_energy_of_adsorption_at_10_Pa_eV": {"rev-vdW-DF2": [-0.38, -0.14, 0.11], "r²SCAN+rVV10": [-0.41, -0.17, 0.08], "optB88-vdW": [-0.31, -0.07, 0.18], "RPBE": [0.5, 0.74, 0.99]}, "log10_rate_constant_per_s": {"rev-vdW-DF2": [-0.1, 2.8, 4.7], "r²SCAN+rVV10": [-0.4, 2.5, 4.5], "optB88-vdW": [0.7, 3.4, 5.2], "RPBE": [9.3, 10.5, 11.3], "range": [9.7, 8.0, 6.8], "range_without_RPBE": [1.1, 0.9, 0.7]}}, "in_rev-vdW-DF2": {"bonded": "Si to 2 Ti; H to 1 Ti; Cl to 1 Ti", "bonds_to_the_slab_Å": {"Si1–Ti(s)": [2.56, 2.9], "H4–Ti(s)": [1.85], "Cl5–Ti(s)": [2.33]}, "own_bonds_Å": {"Si1–H2": 1.5, "Si1–H3": 1.49, "Si1–H4": 1.68, "Si1–Cl5": 2.51}, "bader_charge_e": -0.79, "bader_charges_e": {"Si1": 1.7, "H2": -0.65, "H3": -0.64, "H4": -0.58, "Cl5": -0.62}, "work_function_eV": {"clean": 4.38, "with_it": 4.68}, "d_band_centre_of_the_bonded_atoms_when_clean_eV": 1.09, "largest_move_of_a_slab_atom_Å": 0.21, "wavenumbers_cm-1": "61 80 103 184 251 292 452 483 718 737 909 1160 1369 2080 2136", "poses_and_their_eV_above_it_on_the_structures_mesh": [["Si to 2 Ti; H to 1 Ti; Cl to 1 Ti", 0.0], ["Si to 1 Si and 2 Ti; H to 1 Ti (×2); Cl to 1 Ti", 0.08], ["Si to 2 Ti; H to 1 Ti (×2)", 0.32]], "structure_Å": "Si1 0.00 0.00 1.89; H2 -1.21 -0.45 2.66; H3 1.12 0.16 2.86; H4 0.53 -1.42 1.18; Cl5 -0.58 2.39 2.37; Ti(s) 0.31 -0.76 -0.53; Ti(s) -0.59 2.17 0.05"}, "doubts": ["Some of these results are doubtful; see the notes after them."], "notes_on_the_results": {"doubts": ["In DFT 1 of its 5 starts didn't stay whole, and the lowest of those became SiH2Cl* + H*, so this minimum may be a high and short-lived one, whose energy is no guide to how strongly the face binds it."]}, "run_times": ["a search for a fragment's poses with the learned potential PET-MAD (77 atoms): 221 s on 16 vCPUs (Intel Xeon).", "relaxations with a learned potential, and not DFT (77 atoms): 15 s on one shared H100.", "rev-vdW-DF2 relaxation of a slab, 6 runs (72 to 77 atoms): 31 to 744 s each on 16 vCPUs (AMD EPYC, Intel Xeon).", "rev-vdW-DF2 single point on a slab, with a search for lower electronic states, 4 runs (72 to 77 atoms): 14 to 344 s each on 16 vCPUs (AMD EPYC).", "r²SCAN+rVV10 single point on a slab, with a search for lower electronic states, 2 runs (72 to 77 atoms): 88 to 104 s each on 16 vCPUs (AMD EPYC).", "optB88-vdW single point on a slab, with a search for lower electronic states, 2 runs (72 to 77 atoms): 31 to 49 s each on 16 vCPUs (AMD EPYC, Intel Xeon).", "RPBE single point on a slab, with a search for lower electronic states, 2 runs (72 to 77 atoms): 24 to 40 s each on 16 vCPUs (AMD EPYC, Intel Xeon).", "rev-vdW-DF2 force constants of an adsorbate by finite differences in the DFT code (77 atoms): 371 s on 16 vCPUs (AMD EPYC)."]}